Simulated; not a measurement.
{"formula": "CH3EuO7S", "space_group": "P4_3", "property": "electric field gradients and quadrupole couplings", "method": {"name": "r²SCAN+rVV10", "program": "dft", "known_error": "In our tests on 74 crystals, none a known magnet or with a U, 83 quadrupole couplings lay typically 10% from the measured ones, but small ones can be far off, and in four salts with nearly degenerate d orbitals Fe's Mössbauer splittings were mostly 1.6 to 3 times too large."}, "notes": ["The gradients are for atoms at rest. Vzz is the tensor's principal value of largest size. A coupling is the size of eQVzz/h, for the isotope's tabulated quadrupole moment Q (Stone, IAEA, INDC(NDS)-0833, 2021). A site's number counts its element's sites in the structure's order.", "Spin–orbit coupling is left out, which can move the gradients at and beside Eu. In our tests it moved some heavy elements' by next to nothing, and Bi's in Bi₂Se₃ by over half.", "The gradients are those of the magnetic state, whose order, uneven filling of the orbitals or slight distortion can give a site a gradient or an asymmetry that the structure's symmetry forbids. Where it makes a site's atoms differ, the largest is given. An NQR line leaves out the hyperfine field of that order, which would split it.", "Our tests had no ²H. Where water or a CH₃, NH₃ or NH₄ group turns, a measured coupling is an average, and can be far smaller.", "The remaining notes are on the crystal's structure and ground state.", "r²SCAN puts Eu's filled 4f levels too high, which narrows the gap of a compound of divalent Eu or closes it, and its volume can be 5% too small. It also binds trivalent Eu too weakly, by about 0.6 eV for each Eu atom beyond its usual error, in our test against measurement.", "Beside the open 4f shell of trivalent Ce, Eu or Yb, the gap in r²SCAN+rVV10 usually opens at the 4f levels, and was 4 to 8 times too narrow in our tests on five oxides.", "r²SCAN+rVV10 can choose the wrong magnetic order, or give one to a crystal that really has none."], "caution": "The crystal's structure or ground state is in some doubt; see the notes after the results.", "structure": {"cell": {"a": 6.905, "c": 11.47}, "sites": [["Eu", "4a", 0.1214, 0.3785, 0], ["H", "4a", 0.0463, 0.8725, 0.9568], ["H", "4a", 0.179, 0.6074, 0.7776], ["H", "4a", 0.3881, 0.5523, 0.8202], ["C", "4a", 0.1303, 0.8758, 0.0379], ["S", "4a", 0.2249, 0.386, 0.3114], ["O", "4a", 0.0371, 0.8221, 0.332], ["O", "4a", 0.096, 0.3852, 0.2095], ["O", "4a", 0.1101, 0.4222, 0.4172], ["O", "4a", 0.1741, 0.7183, 0.0865], ["O", "4a", 0.1986, 0.6799, 0.5769], ["O", "4a", 0.2572, 0.5832, 0.8466], ["O", "4a", 0.3746, 0.5404, 0.2982]], "relaxed_in": "r²SCAN+rVV10", "starting_structure": "a measured one from the Crystallography Open Database"}, "values": {"sites": {"Eu": {"Vzz_1e21_V_per_m2": null}, "H1": {"Vzz_1e21_V_per_m2": 2.57, "asymmetry": 0.04, "isotope": "2H", "quadrupole_coupling_size_MHz": 0.178, "highest_NQR_line_MHz": 0.135}, "H2": {"Vzz_1e21_V_per_m2": 3.84, "asymmetry": 0.11, "isotope": "2H", "quadrupole_coupling_size_MHz": 0.265, "highest_NQR_line_MHz": 0.206}, "H3": {"Vzz_1e21_V_per_m2": 3.55, "asymmetry": 0.12, "isotope": "2H", "quadrupole_coupling_size_MHz": 0.245, "highest_NQR_line_MHz": 0.191}, "C": {"Vzz_1e21_V_per_m2": 4.43, "asymmetry": 0.56}, "S": {"Vzz_1e21_V_per_m2": 1.01, "asymmetry": 0.32, "isotope": "33S", "quadrupole_coupling_size_MHz": 1.69, "highest_NQR_line_MHz": 0.857}, "O1": {"Vzz_1e21_V_per_m2": -9.96, "asymmetry": 0.76, "Vzz_axis": "at 89° to its shortest bond (to C)", "isotope": "17O", "quadrupole_coupling_size_MHz": 6.17, "highest_NQR_line_MHz": 1.7}, "O2": {"Vzz_1e21_V_per_m2": 13.0, "asymmetry": 0.15, "Vzz_axis": "towards a neighbouring S", "isotope": "17O", "quadrupole_coupling_size_MHz": 8.06, "highest_NQR_line_MHz": 2.41}, "O3": {"Vzz_1e21_V_per_m2": 13.2, "asymmetry": 0.22, "Vzz_axis": "towards a neighbouring S", "isotope": "17O", "quadrupole_coupling_size_MHz": 8.15, "highest_NQR_line_MHz": 2.42}, "O4": {"Vzz_1e21_V_per_m2": -9.87, "asymmetry": 0.73, "Vzz_axis": "at 89° to its shortest bond (to C)", "isotope": "17O", "quadrupole_coupling_size_MHz": 6.11, "highest_NQR_line_MHz": 1.69}, "O5": {"Vzz_1e21_V_per_m2": 13.0, "asymmetry": 0.09, "Vzz_axis": "towards a neighbouring S", "isotope": "17O", "quadrupole_coupling_size_MHz": 8.04, "highest_NQR_line_MHz": 2.41}, "O6": {"Vzz_1e21_V_per_m2": -13.9, "asymmetry": 0.76, "Vzz_axis": "at 86° to the line to its nearest atom, an H", "isotope": "17O", "quadrupole_coupling_size_MHz": 8.6, "highest_NQR_line_MHz": 2.36}, "O7": {"Vzz_1e21_V_per_m2": 13.5, "asymmetry": 0.23, "Vzz_axis": "towards a neighbouring S", "isotope": "17O", "quadrupole_coupling_size_MHz": 8.36, "highest_NQR_line_MHz": 2.48}}}, "ground_state": {"method": "r²SCAN+rVV10", "program": "dft", "energy_above_hull_meV_per_atom": 43, "magnetic_order": "ferromagnetic"}, "notes_on_the_results": {"notes": ["In 10²¹ V/m², Vzz comes out as +9.82 (asymmetry 0.34) at Eu. That isn't given as a value, since the f shell isn't half full, and this calculation can't be relied on for which of its orbitals are filled.", "By Löwdin's projections, O3's p orbital along the axis of Vzz holds 1.44 electrons, and the two across it 1.77 each on average; O6's p orbital along the axis of Vzz holds 1.92 electrons, and the two across it 1.56 each on average; O7's p orbital along the axis of Vzz holds 1.44 electrons, and the two across it 1.78 each on average. These counts move charge from anions to cations, so they compare only between sites with like neighbours, and to about 0.03 electron. In our tests such counts followed large changes of a gradient, but not always those of about 10%.", "The remaining notes are on the crystal's structure and ground state.", "Its Eu has a moment of about 6 μB, which marks it as trivalent, or nearly so. The real trivalent ion has no moment in its ground state, since its orbital moment, which is left out here, cancels its spin. r²SCAN+rVV10 also puts its one empty majority-spin 4f level at or just above the Fermi level, which closes any real gap or makes it far too narrow."]}, "run_times": {"this_property": ["r²SCAN+rVV10 single point with electric field gradients (52 atoms, 96 k-points, spin-polarised): 3.0 min on 16 vCPUs (AMD EPYC).", "r²SCAN+rVV10 single point (52 atoms, 96 k-points, spin-polarised): 5.0 min on 16 vCPUs (AMD EPYC).", "Together these used 2.1 vCPU-hours."]}}